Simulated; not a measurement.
{"material": "amorphous Sc₀.₆Sn₀.₄O₁.₇ on GaAs", "family": "amorphous insulators on silicon, germanium and other cubic channels", "design": {"channel": "GaAs", "host": "Sc", "guest": "Sn", "share": 0.4, "nitrogen": 0}, "what": "one periodic stack of amorphous Sc₀.₆Sn₀.₄O₁.₇ and GaAs(001), with two interfaces", "formula": "Ga48Sc30Sn20As40O97", "method": "A stack is periodic, with two abrupt interfaces on GaAs(001), and has no native oxide, interlayer, hydrogen or fixed charge. Both of the channel's faces end in Ga. The insulator has just enough extra anions to take the electrons of the faces' cut bonds. The insulator was melted and quenched between the faces by the learned potential PET-MAD, with every mass set to 25 u, under restraints that keep the channel whole, its back bonds free of anions, the anions apart and the film unpolarised. Then r²SCAN relaxed it for up to about eight steps at one k-point, with the channel's inner planes held, and lined up the two sides by the potentials at their atoms. The insulator's edges are medians over 6 cells of the glass alone, which PET-MAD quenched and r²SCAN relaxed. They are from PBE0 with 1/ε∞ of exact exchange, in one snapshot of PET-MAD's zero-point and 300 K vibrations. The channel's edges are HSE06's at r²SCAN's lattice, with the valence edge raised as spin–orbit coupling raises r²SCAN's. The code is our DFT code, but for the channel's lattice and spin–orbit shift and the glass's ε∞, which are VASP's.", "check_against_measurements": {"summary": "This method failed its check, against internal photoemission from one group on 12 channels and photoemission from seven groups on silicon. Between channels, a change in the insulator's conduction edge over the channel's valence edge was 0.68 eV off (root mean square), where 0.5 was allowed and predicting no change gives 0.70. A change of insulator was 0.69 eV off for electrons, against 0.64, and 0.87 for holes, against 0.92. Without silica, both were about twice as far off as predicting no change. Against internal photoemission, the conduction edges of insulators other than silica lay 0.5 eV too low on silicon, on average, and 0.5 eV too high on germanium. Barriers for holes were 0.7 eV too high on average, and Al₂O₃'s and HfO₂'s on silicon 0.9 to 2.3 eV too high. Nine of the alloy channels weren't compared, SiGe among them. The channel's gap, which the barrier for electrons subtracts, is unchecked, as are the density, the permittivity and the bonds.", "properties": {}}, "caveats": ["The potential feels no long-range field, and it sets where the ions near the interface end up, and so the interface's dipole. Melting eight pairs again in r²SCAN moved their mean barriers by up to 0.7 eV, and the standard errors leave that out.", "A stack has a gap if r²SCAN gives it over 0.3 eV at its one k-point. The others are averaged in, and the mean is unsound if they are the majority.", "By our own rule, a cell is partly crystallised if its cations' strongest Bragg peak is over half a perfect crystal's. Glassy ones have 0.15 to 0.4 of it, and some lie between.", "The hybrid's gaps of these glasses can miss those of real films by about 2 eV either way. Silica's is 9.9 eV against a measured 8.9 (Afanas'ev and Stesmans, 2000)."], "this_stack": {"electron_barrier_ev": null, "hole_barrier_ev": null, "r2scan_gap_at_one_k_point_ev": 0.113}, "mean_of_all_stacks": {"electron_barrier_ev": null, "hole_barrier_ev": null, "percent_with_a_gap": 30.0}, "partly_crystallised": false, "strongest_bragg_peak_of_the_cations": 0.219, "mean_atom_of_the_channel_faces": {"bonds_to_insulator_anions": 2.062, "bonds_to_insulator_cations": 0.062, "bonds_along_the_face": 0.0, "share_with_under_four_bonds": 0.062}, "largest_force_left_ev_angstrom": 0.128, "quench_ps": 13.8, "structure_from_learned_potential": {"lattice_angstrom": [[11.336, 0.0, 0.0], [0.0, 11.336, 0.0], [0.0, 0.0, 33.079]], "sites_fractional": [["Ga", 0.0348, 0.0168, 0.4279], ["Ga", 0.245, 0.2414, 0.4227], ["Ga", 0.9527, 0.4472, 0.4308], ["Ga", 0.2937, 0.8013, 0.4377], ["Ga", 0.5158, 0.0099, 0.4299], ["Ga", 0.7359, 0.2243, 0.4316], ["Ga", 0.526, 0.5095, 0.4292], ["Ga", 0.7354, 0.7227, 0.4374], ["As", 0.1167, 0.3747, 0.3863], ["As", 0.3861, 0.1279, 0.3838], ["As", 0.1396, 0.8738, 0.3869], ["As", 0.3806, 0.6326, 0.3922], ["As", 0.6311, 0.3689, 0.3864], ["As", 0.8801, 0.1205, 0.3879], ["As", 0.6323, 0.8668, 0.3899], ["As", 0.8726, 0.6165, 0.3907], ["Ga", 0.9976, 0.2472, 0.3428], ["Ga", 0.2532, 0.0031, 0.3432], ["Ga", 0.0037, 0.7487, 0.3462], ["Ga", 0.2525, 0.5065, 0.3463], ["Ga", 0.5031, 0.2541, 0.3421], ["Ga", 0.753, 0.9949, 0.3456], ["Ga", 0.5027, 0.7497, 0.3453], ["Ga", 0.7503, 0.5003, 0.3438], ["As", 0.125, 0.125, 0.2999], ["As", 0.375, 0.375, 0.2999], ["As", 0.125, 0.625, 0.2999], ["As", 0.375, 0.875, 0.2999], ["As", 0.625, 0.125, 0.2999], ["As", 0.875, 0.375, 0.2999], ["As", 0.625, 0.625, 0.2999], ["As", 0.875, 0.875, 0.2999], ["Ga", 0.0, 0.0, 0.257], ["Ga", 0.25, 0.25, 0.257], ["Ga", 0.0, 0.5, 0.257], ["Ga", 0.25, 0.75, 0.257], ["Ga", 0.5, 0.0, 0.257], ["Ga", 0.75, 0.25, 0.257], ["Ga", 0.5, 0.5, 0.257], ["Ga", 0.75, 0.75, 0.257], ["As", 0.125, 0.375, 0.2142], ["As", 0.375, 0.125, 0.2142], ["As", 0.125, 0.875, 0.2142], ["As", 0.375, 0.625, 0.2142], ["As", 0.625, 0.375, 0.2142], ["As", 0.875, 0.125, 0.2142], ["As", 0.625, 0.875, 0.2142], ["As", 0.875, 0.625, 0.2142], ["Ga", 0.0, 0.25, 0.1714], ["Ga", 0.25, 0.0, 0.1714], ["Ga", 0.0, 0.75, 0.1714], ["Ga", 0.25, 0.5, 0.1714], ["Ga", 0.5, 0.25, 0.1714], ["Ga", 0.75, 0.0, 0.1714], ["Ga", 0.5, 0.75, 0.1714], ["Ga", 0.75, 0.5, 0.1714], ["As", 0.125, 0.125, 0.1285], ["As", 0.375, 0.375, 0.1285], ["As", 0.125, 0.625, 0.1285], ["As", 0.375, 0.875, 0.1285], ["As", 0.625, 0.125, 0.1285], ["As", 0.875, 0.375, 0.1285], ["As", 0.625, 0.625, 0.1285], ["As", 0.875, 0.875, 0.1285], ["Ga", 0.9981, 0.0019, 0.0861], ["Ga", 0.2602, 0.2401, 0.0862], ["Ga", 0.999, 0.5009, 0.0866], ["Ga", 0.2536, 0.7485, 0.0849], ["Ga", 0.4997, 0.9997, 0.0816], ["Ga", 0.7495, 0.2532, 0.0836], ["Ga", 0.5046, 0.4998, 0.0857], ["Ga", 0.7436, 0.7607, 0.0838], ["As", 0.1462, 0.3858, 0.0496], ["As", 0.3614, 0.1126, 0.0373], ["As", 0.1179, 0.8717, 0.0416], ["As", 0.3901, 0.6332, 0.0442], ["As", 0.6264, 0.3829, 0.0384], ["As", 0.8883, 0.1362, 0.0429], ["As", 0.6275, 0.886, 0.0379], ["As", 0.8719, 0.6255, 0.0454], ["Ga", 0.0492, 0.2497, 0.0073], ["Ga", 0.1852, 0.9981, 0.9879], ["Ga", 0.9697, 0.771, 0.0011], ["Ga", 0.2818, 0.4933, 0.004], ["Ga", 0.4709, 0.2693, 0.0029], ["Ga", 0.7796, 0.006, 0.9962], ["Ga", 0.5101, 0.7337, 0.9909], ["Ga", 0.7373, 0.5347, 0.9956], ["Sc", 0.8456, 0.4331, 0.7822], ["O", 0.1616, 0.6924, 0.8885], ["O", 0.8365, 0.5201, 0.952], ["Sn", 0.6021, 0.3293, 0.738], ["Sn", 0.617, 0.525, 0.5172], ["Sc", 0.3407, 0.2801, 0.6946], ["O", 0.1679, 0.936, 0.9364], ["Sn", 0.593, 0.7334, 0.7996], ["Sc", 0.7993, 0.7395, 0.9333], ["O", 0.6254, 0.119, 0.4507], ["O", 0.83, 0.7494, 0.6062], ["Sc", 0.9283, 0.4946, 0.6855], ["O", 0.6243, 0.7482, 0.6754], ["O", 0.8712, 0.8679, 0.8976], ["Sn", 0.2668, 0.7837, 0.7527], ["O", 0.2579, 0.054, 0.6253], ["Sn", 0.9164, 0.8585, 0.5124], ["O", 0.7562, 0.4025, 0.7317], ["Sc", 0.5691, 0.6372, 0.9016], ["O", 0.4863, 0.3783, 0.6976], ["Sn", 0.1818, 0.7071, 0.6554], ["O", 0.3083, 0.4028, 0.5911], ["Sc", 0.1282, 0.612, 0.5067], ["Sc", 0.2597, 0.9805, 0.6861], ["O", 0.0967, 0.087, 0.6949], ["Sc", 0.1841, 0.1516, 0.5042], ["Sc", 0.8244, 0.4698, 0.8818], ["O", 0.3566, 0.114, 0.7141], ["O", 0.5301, 0.2563, 0.8667], ["O", 0.9238, 0.0565, 0.7683], ["O", 0.1576, 0.2186, 0.8142], ["Sc", 0.8683, 0.7321, 0.8034], ["Sn", 0.2828, 0.2191, 0.6021], ["O", 0.1394, 0.8312, 0.697], ["O", 0.438, 0.8709, 0.9707], ["Sc", 0.9777, 0.1248, 0.5623], ["O", 0.1432, 0.0303, 0.5499], ["O", 0.6022, 0.0158, 0.8138], ["Sc", 0.8031, 0.3754, 0.6068], ["Sc", 0.653, 0.193, 0.9153], ["O", 0.5399, 0.4601, 0.8974], ["O", 0.7916, 0.3048, 0.9056], ["O", 0.362, 0.3732, 0.9784], ["O", 0.1986, 0.3088, 0.6572], ["O", 0.4588, 0.8277, 0.7848], ["O", 0.6535, 0.4486, 0.629], ["Sc", 0.4956, 0.9884, 0.756], ["O", 0.3898, 0.0816, 0.7945], ["O", 0.1034, 0.2481, 0.5944], ["Sc", 0.4099, 0.3423, 0.917], ["O", 0.3251, 0.2112, 0.5432], ["O", 0.9259, 0.3309, 0.6553], ["O", 0.7177, 0.6707, 0.7633], ["O", 0.847, 0.3384, 0.4597], ["Sn", 0.4692, 0.8966, 0.9132], ["O", 0.7356, 0.4105, 0.8305], ["Sn", 0.371, 0.3752, 0.5198], ["Sc", 0.7299, 0.9394, 0.8703], ["O", 0.984, 0.7073, 0.9491], ["Sc", 0.99, 0.1274, 0.8289], ["O", 0.3067, 0.8067, 0.5517], ["Sn", 0.2977, 0.6261, 0.9185], ["Sn", 0.9266, 0.3793, 0.5193], ["O", 0.9969, 0.4625, 0.7411], ["O", 0.7873, 0.7838, 0.4844], ["O", 0.9476, 0.2994, 0.8005], ["O", 0.4313, 0.2555, 0.6344], ["O", 0.8244, 0.6353, 0.6878], ["O", 0.3092, 0.8342, 0.6373], ["Sc", 0.1961, 0.0739, 0.8976], ["O", 0.7286, 0.8158, 0.8272], ["O", 0.0833, 0.9959, 0.8601], ["O", 0.6558, 0.6629, 0.9725], ["O", 0.1086, 0.1353, 0.9729], ["O", 0.8898, 0.9614, 0.5597], ["O", 0.2851, 0.2324, 0.8936], ["Sn", 0.0464, 0.201, 0.653], ["O", 0.1844, 0.966, 0.7541], ["O", 0.2786, 0.2969, 0.4747], ["O", 0.1562, 0.1173, 0.4448], ["O", 0.8601, 0.2672, 0.563], ["O", 0.9138, 0.8061, 0.7526], ["O", 0.547, 0.6023, 0.8359], ["Sc", 0.0134, 0.5226, 0.9502], ["O", 0.7744, 0.4763, 0.5381], ["O", 0.5049, 0.3761, 0.7851], ["O", 0.04, 0.2112, 0.886], ["O", 0.0146, 0.7617, 0.837], ["Sc", 0.4433, 0.7474, 0.6708], ["O", 0.6358, 0.1582, 0.7484], ["O", 0.8187, 0.075, 0.8402], ["O", 0.0723, 0.8194, 0.6137], ["O", 0.1951, 0.7191, 0.47], ["Sn", 0.7503, 0.0521, 0.781], ["O", 0.9116, 0.5602, 0.8206], ["Sn", 0.5643, 0.4187, 0.8387], ["O", 0.0139, 0.4925, 0.4804], ["O", 0.7476, 0.6221, 0.8894], ["Sc", 0.1647, 0.3365, 0.8695], ["O", 0.0066, 0.7216, 0.5348], ["Sc", 0.9083, 0.9061, 0.6221], ["Sc", 0.0468, 0.8483, 0.8925], ["Sc", 0.2472, 0.1259, 0.7669], ["Sc", 0.9723, 0.6492, 0.5913], ["O", 0.6414, 0.5985, 0.4587], ["Sc", 0.0087, 0.9438, 0.7268], ["Sn", 0.7664, 0.7882, 0.7147], ["O", 0.9906, 0.9779, 0.479], ["O", 0.0389, 0.2365, 0.5146], ["Sn", 0.3696, 0.6494, 0.5675], ["O", 0.9538, 0.0813, 0.622], ["Sn", 0.1002, 0.3592, 0.7757], ["O", 0.6324, 0.8157, 0.9092], ["O", 0.5315, 0.6562, 0.5426], ["O", 0.3995, 0.9141, 0.4527], ["O", 0.2936, 0.5379, 0.5245], ["O", 0.2858, 0.4629, 0.8947], ["Sc", 0.9216, 0.218, 0.9307], ["O", 0.5878, 0.0349, 0.8956], ["O", 0.8637, 0.5285, 0.62], ["Sn", 0.0713, 0.5981, 0.8467], ["O", 0.0149, 0.4799, 0.8906], ["O", 0.2287, 0.2997, 0.7421], ["O", 0.0315, 0.4858, 0.5617], ["O", 0.2124, 0.6207, 0.5999], ["O", 0.1605, 0.4668, 0.8204], ["O", 0.6757, 0.9205, 0.745], ["O", 0.5181, 0.4057, 0.5563], ["O", 0.8722, 0.9025, 0.6816], ["O", 0.9925, 0.3435, 0.9658], ["O", 0.0651, 0.5696, 0.6526], ["O", 0.8474, 0.8643, 0.9826], ["O", 0.4124, 0.7403, 0.8889], ["O", 0.4993, 0.4356, 0.4799], ["O", 0.3596, 0.003, 0.8832], ["Sn", 0.2163, 0.9115, 0.5876], ["Sc", 0.4752, 0.0971, 0.8464], ["Sn", 0.4831, 0.4217, 0.6179], ["O", 0.3952, 0.8803, 0.7124], ["Sc", 0.7239, 0.6344, 0.6371], ["O", 0.4415, 0.6162, 0.9532], ["O", 0.5274, 0.2356, 0.9521], ["O", 0.7824, 0.1048, 0.9504], ["Sc", 0.1426, 0.4473, 0.6086], ["O", 0.3118, 0.6543, 0.6937], ["O", 0.1889, 0.5682, 0.9658], ["O", 0.4559, 0.6025, 0.6215]]}, "structure_after_r2scan": {"lattice_angstrom": [[11.336, 0.0, 0.0], [0.0, 11.336, 0.0], [0.0, 0.0, 33.079]], "sites_fractional": [["Ga", 0.0283, 0.0136, 0.4273], ["Ga", 0.2359, 0.2398, 0.4229], ["Ga", 0.9458, 0.4461, 0.4296], ["Ga", 0.2863, 0.7975, 0.4376], ["Ga", 0.5098, 0.0082, 0.4294], ["Ga", 0.7304, 0.2252, 0.4307], ["Ga", 0.5166, 0.5058, 0.429], ["Ga", 0.7254, 0.7186, 0.4369], ["As", 0.112, 0.3754, 0.3857], ["As", 0.3799, 0.1285, 0.384], ["As", 0.1351, 0.872, 0.3858], ["As", 0.3755, 0.6301, 0.3912], ["As", 0.6258, 0.3694, 0.3856], ["As", 0.8763, 0.1196, 0.3871], ["As", 0.6291, 0.8651, 0.3892], ["As", 0.868, 0.6169, 0.3903], ["Ga", 0.9959, 0.2457, 0.3429], ["Ga", 0.2514, 0.0014, 0.3434], ["Ga", 0.0005, 0.7469, 0.3461], ["Ga", 0.2497, 0.5046, 0.346], ["Ga", 0.5004, 0.2516, 0.3422], ["Ga", 0.7498, 0.9939, 0.3453], ["Ga", 0.4998, 0.7483, 0.3453], ["Ga", 0.7484, 0.4993, 0.3438], ["As", 0.125, 0.125, 0.2999], ["As", 0.375, 0.375, 0.2999], ["As", 0.125, 0.625, 0.2999], ["As", 0.375, 0.875, 0.2999], ["As", 0.625, 0.125, 0.2999], ["As", 0.875, 0.375, 0.2999], ["As", 0.625, 0.625, 0.2999], ["As", 0.875, 0.875, 0.2999], ["Ga", 0.0, 0.0, 0.257], ["Ga", 0.25, 0.25, 0.257], ["Ga", 0.0, 0.5, 0.257], ["Ga", 0.25, 0.75, 0.257], ["Ga", 0.5, 0.0, 0.257], ["Ga", 0.75, 0.25, 0.257], ["Ga", 0.5, 0.5, 0.257], ["Ga", 0.75, 0.75, 0.257], ["As", 0.125, 0.375, 0.2142], ["As", 0.375, 0.125, 0.2142], ["As", 0.125, 0.875, 0.2142], ["As", 0.375, 0.625, 0.2142], ["As", 0.625, 0.375, 0.2142], ["As", 0.875, 0.125, 0.2142], ["As", 0.625, 0.875, 0.2142], ["As", 0.875, 0.625, 0.2142], ["Ga", 0.0, 0.25, 0.1714], ["Ga", 0.25, 0.0, 0.1714], ["Ga", 0.0, 0.75, 0.1714], ["Ga", 0.25, 0.5, 0.1714], ["Ga", 0.5, 0.25, 0.1714], ["Ga", 0.75, 0.0, 0.1714], ["Ga", 0.5, 0.75, 0.1714], ["Ga", 0.75, 0.5, 0.1714], ["As", 0.125, 0.125, 0.1285], ["As", 0.375, 0.375, 0.1285], ["As", 0.125, 0.625, 0.1285], ["As", 0.375, 0.875, 0.1285], ["As", 0.625, 0.125, 0.1285], ["As", 0.875, 0.375, 0.1285], ["As", 0.625, 0.625, 0.1285], ["As", 0.875, 0.875, 0.1285], ["Ga", 0.9971, 0.0016, 0.0852], ["Ga", 0.2584, 0.2411, 0.0859], ["Ga", 0.9978, 0.5015, 0.0863], ["Ga", 0.252, 0.7492, 0.0843], ["Ga", 0.4965, 0.0012, 0.0815], ["Ga", 0.7464, 0.2539, 0.0839], ["Ga", 0.5025, 0.5, 0.0853], ["Ga", 0.742, 0.7604, 0.0836], ["As", 0.1405, 0.3833, 0.0485], ["As", 0.354, 0.1099, 0.0365], ["As", 0.1119, 0.8672, 0.04], ["As", 0.3829, 0.6289, 0.043], ["As", 0.6202, 0.3788, 0.0379], ["As", 0.879, 0.1327, 0.043], ["As", 0.6198, 0.8812, 0.0371], ["As", 0.8666, 0.6216, 0.0442], ["Ga", 0.0352, 0.2478, 0.0077], ["Ga", 0.1664, 0.9941, 0.9849], ["Ga", 0.9618, 0.7651, 0.9993], ["Ga", 0.2741, 0.4886, 0.0018], ["Ga", 0.4639, 0.2651, 0.002], ["Ga", 0.7709, 0.999, 0.9962], ["Ga", 0.4984, 0.7259, 0.9886], ["Ga", 0.7279, 0.5298, 0.9953], ["Sc", 0.8335, 0.423, 0.7813], ["O", 0.1499, 0.6822, 0.8858], ["O", 0.8246, 0.5082, 0.9514], ["Sn", 0.5939, 0.3282, 0.7349], ["Sn", 0.6018, 0.5218, 0.5167], ["Sc", 0.3244, 0.2779, 0.6931], ["O", 0.1522, 0.9334, 0.9331], ["Sn", 0.5815, 0.7164, 0.799], ["Sc", 0.7867, 0.7355, 0.9324], ["O", 0.6191, 0.1194, 0.4481], ["O", 0.8138, 0.747, 0.6037], ["Sc", 0.9043, 0.4855, 0.6849], ["O", 0.6058, 0.7439, 0.6731], ["O", 0.8586, 0.8616, 0.8956], ["Sn", 0.2419, 0.7773, 0.7488], ["O", 0.2449, 0.048, 0.6223], ["Sn", 0.9054, 0.8526, 0.511], ["O", 0.7482, 0.4027, 0.728], ["Sc", 0.5588, 0.6272, 0.9006], ["O", 0.4744, 0.373, 0.6952], ["Sn", 0.1621, 0.7009, 0.6532], ["O", 0.2907, 0.3981, 0.5886], ["Sc", 0.1172, 0.6087, 0.5059], ["Sc", 0.2414, 0.9772, 0.6839], ["O", 0.0758, 0.0774, 0.6894], ["Sc", 0.1722, 0.1476, 0.5036], ["Sc", 0.8068, 0.4568, 0.8864], ["O", 0.3332, 0.1112, 0.7099], ["O", 0.5216, 0.2465, 0.8646], ["O", 0.9096, 0.0506, 0.7658], ["O", 0.1464, 0.2101, 0.8124], ["Sc", 0.8572, 0.7262, 0.8004], ["Sn", 0.2659, 0.2144, 0.6007], ["O", 0.1216, 0.8234, 0.695], ["O", 0.4272, 0.8622, 0.9679], ["Sc", 0.9599, 0.1195, 0.5595], ["O", 0.1274, 0.0239, 0.5478], ["O", 0.5907, 0.0061, 0.811], ["Sc", 0.7848, 0.3743, 0.6023], ["Sc", 0.6454, 0.1806, 0.9152], ["O", 0.5381, 0.4479, 0.897], ["O", 0.7847, 0.289, 0.9061], ["O", 0.3556, 0.3682, 0.9769], ["O", 0.181, 0.303, 0.6551], ["O", 0.4507, 0.8103, 0.7815], ["O", 0.6362, 0.4457, 0.6264], ["Sc", 0.4851, 0.9679, 0.7557], ["O", 0.3797, 0.0695, 0.7913], ["O", 0.0872, 0.2408, 0.592], ["Sc", 0.4025, 0.3332, 0.9158], ["O", 0.3122, 0.2059, 0.5422], ["O", 0.9095, 0.3296, 0.6506], ["O", 0.7033, 0.6635, 0.7604], ["O", 0.8389, 0.3381, 0.4575], ["Sn", 0.458, 0.887, 0.9105], ["O", 0.7294, 0.4051, 0.8309], ["Sn", 0.3563, 0.372, 0.5199], ["Sc", 0.7174, 0.9299, 0.8677], ["O", 0.9725, 0.7011, 0.9469], ["Sc", 0.9764, 0.1197, 0.8277], ["O", 0.2921, 0.803, 0.5497], ["Sn", 0.2868, 0.6169, 0.9156], ["Sn", 0.915, 0.3756, 0.5174], ["O", 0.9854, 0.4488, 0.7374], ["O", 0.7733, 0.7808, 0.4838], ["O", 0.936, 0.2893, 0.7984], ["O", 0.4138, 0.2522, 0.6325], ["O", 0.8069, 0.632, 0.6845], ["O", 0.2919, 0.8271, 0.6351], ["Sc", 0.1868, 0.063, 0.8923], ["O", 0.7143, 0.8037, 0.8253], ["O", 0.0704, 0.986, 0.8563], ["O", 0.6462, 0.6571, 0.9716], ["O", 0.0834, 0.1283, 0.9727], ["O", 0.8746, 0.9567, 0.5569], ["O", 0.2781, 0.2217, 0.8909], ["Sn", 0.0259, 0.1971, 0.6501], ["O", 0.1673, 0.963, 0.7498], ["O", 0.2648, 0.2955, 0.4747], ["O", 0.1499, 0.113, 0.4436], ["O", 0.8448, 0.2633, 0.5594], ["O", 0.8998, 0.8001, 0.7494], ["O", 0.5357, 0.5887, 0.8355], ["Sc", 0.0035, 0.5168, 0.9493], ["O", 0.7586, 0.4697, 0.536], ["O", 0.5017, 0.3744, 0.783], ["O", 0.0321, 0.2015, 0.8844], ["O", 0.9998, 0.753, 0.8358], ["Sc", 0.4246, 0.7419, 0.6699], ["O", 0.6316, 0.1604, 0.7466], ["O", 0.8051, 0.0669, 0.8375], ["O", 0.056, 0.8175, 0.6117], ["O", 0.1838, 0.7139, 0.4677], ["Sn", 0.7369, 0.0493, 0.7785], ["O", 0.9072, 0.5559, 0.8123], ["Sn", 0.5575, 0.4068, 0.8378], ["O", 0.0045, 0.4896, 0.4793], ["O", 0.7375, 0.6154, 0.889], ["Sc", 0.1571, 0.3259, 0.8677], ["O", 0.9942, 0.7162, 0.5333], ["Sc", 0.8906, 0.9032, 0.6198], ["Sc", 0.0331, 0.8391, 0.8905], ["Sc", 0.2365, 0.1191, 0.7652], ["Sc", 0.9546, 0.6441, 0.5902], ["O", 0.6301, 0.5955, 0.4577], ["Sc", 0.9897, 0.9403, 0.7239], ["Sn", 0.75, 0.7823, 0.7125], ["O", 0.9796, 0.9702, 0.477], ["O", 0.0251, 0.2317, 0.512], ["Sn", 0.3534, 0.6465, 0.5666], ["O", 0.9309, 0.0803, 0.6187], ["Sn", 0.0876, 0.3529, 0.7744], ["O", 0.6205, 0.8071, 0.9068], ["O", 0.517, 0.6521, 0.5424], ["O", 0.394, 0.9098, 0.4507], ["O", 0.2819, 0.5356, 0.5229], ["O", 0.2789, 0.453, 0.8923], ["Sc", 0.9183, 0.205, 0.9316], ["O", 0.5756, 0.0258, 0.8931], ["O", 0.8427, 0.5267, 0.6165], ["Sn", 0.055, 0.5886, 0.8451], ["O", 0.9957, 0.4756, 0.889], ["O", 0.2166, 0.2943, 0.7411], ["O", 0.0149, 0.4795, 0.5602], ["O", 0.1945, 0.6159, 0.5977], ["O", 0.1473, 0.4584, 0.8192], ["O", 0.6642, 0.9188, 0.7415], ["O", 0.5032, 0.4013, 0.5554], ["O", 0.8551, 0.8968, 0.679], ["O", 0.9854, 0.3391, 0.9643], ["O", 0.0436, 0.5652, 0.6493], ["O", 0.8391, 0.8585, 0.9818], ["O", 0.4015, 0.7307, 0.8861], ["O", 0.4858, 0.4315, 0.479], ["O", 0.3492, 0.9899, 0.8789], ["Sn", 0.2005, 0.9061, 0.5857], ["Sc", 0.4645, 0.089, 0.844], ["Sn", 0.4663, 0.4172, 0.617], ["O", 0.3756, 0.873, 0.7109], ["Sc", 0.7056, 0.6323, 0.6343], ["O", 0.4308, 0.6089, 0.9507], ["O", 0.5187, 0.227, 0.9511], ["O", 0.7738, 0.0937, 0.9499], ["Sc", 0.1239, 0.4413, 0.6075], ["O", 0.2905, 0.6479, 0.692], ["O", 0.1797, 0.5616, 0.9634], ["O", 0.4358, 0.5965, 0.6205]]}, "definitions": "The barrier for holes is the channel's valence edge less the insulator's, and that for electrons is the insulator's conduction edge less the channel's. By our own rule, the glass's valence edge passes over one filled level for every 20 anions, which in oxides usually puts it 0.2 to 0.7 eV under the highest, and with nitrogen can put it further. Its conduction edge passes over up to as many empty levels that are spread over fewer than ten atoms.", "notes_on_the_results": {"why_null": "Most of this design's stacks have no gap, so charge can cross their interfaces and pin the line-up. The mean barriers are left null, as are those of each stack with no gap."}, "run_times": ["r²SCAN and HSE06 on the channel's crystal in our DFT code (8 atoms): 46 s on 16 vCPUs (Intel Xeon).", "melt, quench and vibrations of the glass with PET-MAD, 6 runs (108 atoms): 2,103 to 2,204 s each on 4 vCPUs (AMD EPYC).", "r²SCAN relaxation of the glass in our DFT code, 6 runs (108 atoms): 97 to 537 s each on 16 vCPUs (AMD EPYC).", "levels of the glass in our DFT code, once with HSE06 and twice with dielectric-dependent PBE0, 6 runs (108 atoms): 332 to 601 s each on 16 vCPUs (AMD EPYC, Intel Xeon).", "melt and quench of the insulator on the channel with PET-MAD, 10 runs (235 atoms): 562 to 1,365 s each on 16 vCPUs (AMD EPYC, Intel Xeon).", "r²SCAN relaxation of the stack in our DFT code, 10 runs (235 atoms): 255 to 679 s each on 16 vCPUs (AMD EPYC, Intel Xeon)."]}